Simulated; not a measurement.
{"formula": "CdPdCl4", "space_group": "P2_1/c", "property": "electric field gradients and quadrupole couplings", "method": {"name": "r²SCAN+rVV10", "program": "dft", "known_error": "In our tests on 74 crystals, 83 quadrupole couplings of various elements lay typically 10% from the measured ones, and within 25% four times in five, though small ones can be far off."}, "notes": ["The gradients are for atoms at rest. Vzz is the tensor's principal value of largest size. A coupling is the size of eQVzz/h, for the isotope's tabulated quadrupole moment Q (Stone, IAEA, INDC(NDS)-0833, 2021). A site's number counts its element's sites in the structure's order."], "caution": "Some of these results are doubtful; see the notes after them.", "structure": {"cell": {"a": 6.295, "b": 3.901, "c": 12.638, "beta": 115.8}, "sites": [["Cd", "2a", 0, 0, 0], ["Pd", "2d", 0.5, 0, 0.5], ["Cl", "4e", 0.2015, 0.1589, 0.867], ["Cl", "4e", 0.3062, 0.503, 0.1198]], "relaxed_in": "r²SCAN+rVV10", "starting_structure": "a calculated one from the Alexandria database"}, "values": {"sites": {"Cd": {"Vzz_1e21_V_per_m2": -7.84, "asymmetry": 0.39}, "Pd": {"Vzz_1e21_V_per_m2": null}, "Cl1": {"Vzz_1e21_V_per_m2": 15.1, "asymmetry": 0.81, "Vzz_axis": "towards a neighbouring Pd", "isotope": "35Cl", "quadrupole_coupling_size_MHz": 29.8, "highest_NQR_line_MHz": 16.5}, "Cl2": {"Vzz_1e21_V_per_m2": 11.4, "asymmetry": 0.35, "Vzz_axis": "towards a neighbouring Pd", "isotope": "35Cl", "quadrupole_coupling_size_MHz": 22.5, "highest_NQR_line_MHz": 11.5}}}, "ground_state": {"method": "r²SCAN+rVV10", "program": "dft", "energy_above_hull_meV_per_atom": 38, "magnetic_order": "none"}, "notes_on_the_results": {"notes": ["In 10²¹ V/m², Vzz comes out as −25.7 (asymmetry 0.02) at Pd. That isn't given as a value, since it's what is left of large parts that cancel, on which our codes have disagreed.", "By Löwdin's projections, Cl1's p orbital along the axis of Vzz holds 1.65 electrons, and the two across it 1.91 each on average; Cl2's p orbital along the axis of Vzz holds 1.68 electrons, and the two across it 1.90 each on average. These counts move charge from anions to cations, so they compare only between sites with like neighbours, and to about 0.03 electron. In our tests such counts followed large changes of a gradient, but not always those of about 10%.", "Where the asymmetry is near 1, Vzz's sign and axis say little.", "The remaining notes are on the crystal's structure and ground state.", "In our tests on compounds of Rh, Ir, Pd, Pt or Au with oxygen or a halogen, so narrow a gap in r²SCAN+rVV10 was typically 45 to 65% narrower than HSE06's, which may itself be too wide."]}, "run_times": {"this_property": ["r²SCAN+rVV10 single point with electric field gradients (12 atoms, 144 k-points): 7 s on 16 vCPUs (Intel Xeon).", "r²SCAN+rVV10 single point (12 atoms, 144 k-points): 13 s on 16 vCPUs (Intel Xeon).", "Together these used 5.3 vCPU-minutes."]}}